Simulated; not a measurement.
{"formula": "PrCo3Ga2", "space_group": "P6/mmm", "property": "Bader charges", "method": {"name": "r²SCAN, with Bader's analysis of the density", "program": "our DFT code", "known_error": "In our tests on ten compounds of lanthanides with 4f in the core, our DFT code's charge on the lanthanide was 0.03 to 0.08 e higher than VASP's, and no other element's differed by more."}, "notes": ["Sites are numbered by element in the order of the structure's list, and are given only where an element's atoms differ by 0.05 e or more.", "A Bader charge is not an oxidation state: in a salt it's usually smaller, and in an alloy it also counts how the atoms share the space.", "Our own script averages the atoms' charges, and gives any maximum of the density on a bond between two like atoms of a non-metal or metalloid to those atoms.", "Electrons between the atoms, as in an electride, count as an atom's unless the density has a maximum there.", "The remaining notes are on the crystal's structure and ground state.", "Pr is calculated as trivalent, with its 4f electrons held in the core, so their moment and levels are left out. Its PAW file is pslibrary's, regenerated with an added f projector that was set by agreement with VASP.", "r²SCAN puts the magnetic metals Cr, Fe and Co too low in energy beside many of their compounds, so one that has been made can seem unstable, most of all where that element is among its competing phases.", "r²SCAN can give a metal moments that are too large, or that the real one lacks, and can choose the wrong order."], "values": {"mean_charges_e": {"Pr": 1.42, "Co": -0.37, "Ga": -0.16}, "charges_of_unlike_sites_e": {"Pr1": 1.33, "Pr2": 1.47, "Co1": -0.19, "Co2": -0.45}, "mean_basin_volumes_Å3": {"Pr": 19.3, "Co": 14.2, "Ga": 15.6}}, "structure": {"cell": {"a": 8.956, "c": 4.017}, "sites": [["Pr", "1a", 0, 0, 0], ["Pr", "2d", "1/3", "2/3", 0.5], ["Co", "3f", 0.5, 0, 0], ["Co", "6l", 0.1833, 0.3666, 0], ["Ga", "6k", 0.3061, 0, 0.5]], "relaxed_in": "r²SCAN", "starting_structure": "a calculated one from the Materials Project"}, "ground_state": {"method": "r²SCAN", "program": "our DFT code", "energy_above_hull_meV_per_atom": 164, "magnetic_order_without_4f_moments": "antiferromagnetic"}, "notes_on_the_results": {"notes": ["The remaining notes are on the crystal's structure and ground state.", "Another structure of this formula, one built by analogy with a form of CeCo₃Ga₂, in space group P-62m, lies 22 meV per atom below the crystal."]}, "run_times": {"this_property": ["Our DFT code, r²SCAN single point with Bader charges (36 atoms, 252 k-points, spin-polarised): 3.4 min on 16 vCPUs (AMD EPYC)."]}}